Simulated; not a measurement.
{"formula": "Sr3P", "space_group": "R-3m", "property": "magnetic moments under pressure", "method": {"name": "r²SCAN+rVV10, from cells of slightly less and more volume with the shape and atoms relaxed, at 0 K", "program": "dft", "known_error": "In our tests of r²SCAN on three strongly magnetic metals, the net moment's fall with pressure was within 12% of the measured one in two of them, but three times too small in YFe₂, and in 29 crystals whose d ln m/d ln V was 1 or more, another meta-GGA found no magnetic order in half, and typically differed by a factor of two in the rest."}, "caution": "The crystal's structure or ground state is in some doubt; see the notes after the results.", "values": {"log_moment_slope_with_log_volume": -0.39, "hydrostatic_bulk_modulus_GPa": 16.3}, "structure": {"cell": {"a": 4.428, "c": 32.376}, "sites": [["Sr", "3a", 0, 0, 0], ["Sr", "6c", 0, 0, 0.2149], ["P", "3b", 0, 0, 0.5]], "relaxed_in": "r²SCAN+rVV10", "starting_structure": "a calculated one from the Alexandria database"}, "ground_state": {"method": "r²SCAN+rVV10", "program": "dft", "energy_above_hull_meV_per_atom": 75, "magnetic_order": "ferromagnetic", "kind_of_order_is_decided_in_this_method": false}, "notes_on_the_results": {"notes": ["With 2% less and more volume (steps of 0.02 in ln V), and the shape and atoms relaxed, in the same magnetic order, the pressure changes by +0.34 and −0.31 GPa, which is a bulk modulus of 16.3 GPa. Each 1% of volume changes a by 0.27% and c by 0.46%.", "The integral of the spin density's size, which is 0.32 μB per atom, changes by +0.76% when squeezed and by −0.81% when stretched, so d ln m/d ln V is −0.39. The net moment changes by +0.030 and −0.030 μB per formula unit.", "The remaining notes are on the crystal's structure and ground state.", "The magnetic order is undecided, since no order with opposed spins was tried. DFT often gives a metal weak moments that the real one lacks, so this one's may not be real."]}, "run_times": {"this_property": ["r²SCAN+rVV10 relaxation in a fixed cell, 5 runs (4 atoms, 1,350 k-points, spin-polarised): from 17 s (1 step) to 32 s (3 steps) on 16 vCPUs (AMD EPYC), summing to 1.9 min."]}}